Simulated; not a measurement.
{"subject": "Segregation of P in place of Al to the coincidence interface of NiAl(110) with two sheets of graphene", "series": ["Guests in place of Al at the coincidence interface of NiAl(110) with two sheets of graphene, in which the guest changes", "P in place of Al at the interfaces of NiAl (CsCl type), in which the other material or the faces that meet changes"], "method": "Plane-wave PAW r²SCAN+rVV10, at a cutoff of 480 eV, with no spin–orbit coupling, zero-point energy or entropy. The periodic cell has 188 sites and one guest for every 1.04 nm² of the interface, 8.6 Å from its images. Its size is fixed, and its second interface, whose atoms are held, is 13.7 Å away across the NiAl. The learned potential PET-MAD proposed forms at the interface from 73 starts. r²SCAN+rVV10 relaxed 8 of those forms, mostly the likeliest to be lowest. The perfect crystal, in a cell of 128 sites, was searched likewise. Throughout, the perfect crystal included, the guest replaces one Al atom. It may prefer another sort of site, which isn't compared here. A guest beside a vacancy wasn't tried, and a large one may lie lower there. Nor was it tried on the sites of the C or inside that, where it may lie lower. Relaxations ran to 0.015 eV/Å, looser than the program's default, on 5 k-points with a Gaussian smearing of 0.25 eV. Each energy is a single point on 29 k-points, at a smearing of 0.15 eV, with a search for lower electronic states, extrapolated to no smearing. In those the program solves a few k-points and interpolates to the rest, which isn't its default, and the search's trials take a coarser mesh. The other cells' meshes are about as dense. The other methods are such single points on r²SCAN+rVV10's lowest structures, scaled to their own volume of NiAl: rev-vdW-DF2 (390 eV, lengths × 1.0083) and RPBE+D4 (390 eV, lengths × 0.9979). Neighbours are an element's atoms up to 1.25 times as far as its nearest. A segregation energy is a form's energy less that of the guest's lowest form in the perfect crystal, so a negative one means that the interface binds it. Whether the guest would dissolve or precipitate isn't tested.", "known_errors": "In our tests on 6 cases at interfaces, twice the area moved the lowest segregation energy by 0.04 eV on average (8% of the mean size, and at most 0.11 eV), and the change in the work of separation by 0.07 eV on average (8% of the mean size, and at most 0.18 eV). Harder searches on other potentials found a form over 0.05 eV lower, in the bulk or at the interface, in none of 20 random cases, and on the faces in 4 of 20. None of those tests had a compound wire or SiO2. ", "lab_check": "Too few measurements could be compared to pass or fail our segregation energies at interfaces. Against the only one, a loosely measured enthalpy at Al's interface with Al₂O₃, r²SCAN bound the guest too weakly, by 57% of the measured size.", "clean_interface": {"method": "r²SCAN+rVV10", "surface_cells_of_wire_and_partner": [9, 20], "angle_between_their_shortest_lattice_vectors_deg": 30.0, "wire_strain_percent": 0, "partner_principal_strains_percent": [0.8, -1.2], "wire_thickness_A": 13.7, "partner_thickness_A": 7.0, "wire_atoms_in_a_full_layer": 18, "wire_atoms_added_at_the_interface": 0, "wires_outer_layers": [{"atoms": 18, "spacing_from_the_partners_first_layer_A": 3.64}], "pairs_across_the_interface": {"Al-C": {"shortest_A": 3.58}, "Ni-C": {"shortest_A": 3.73}}, "work_of_separation_J_m2": 0.39, "work_of_parting_one_layer_within_the_wire_J_m2": 4.08, "found_by": "learned potentials' searches over translations and the number of the wire's formula units, with the lowest forms relaxed in r²SCAN+rVV10. The orientation and termination were chosen, and the interface was kept sharp."}, "in_the_perfect_crystal": [{"form": "in place of Al", "r²SCAN+rVV10": {"site_without_the_guest": {"neighbours": "8 Ni at a mean 2.47 Å and 6 Al at a mean 2.86 Å", "Voronoi_volume_A3": 11.7}, "guest_to_neighbours_A": {"Ni": [2.35, 2.35, 2.35, 2.35, 2.35, 2.35, 2.35, 2.35], "Al": [2.92, 2.92, 2.92, 2.92, 2.92, 2.92]}, "guest_Voronoi_volume_A3": 10.5, "largest_move_of_the_host_A": 0.12, "guest_Bader_charge_e": -0.57}}], "at_the_interface": [{"form": "in place of Al, 1.7 Å from the plane", "such_places_per_nm2": 0.96, "r²SCAN+rVV10": {"site_without_the_guest": {"neighbours": "6 Ni at a mean 2.51 Å and 4 Al at a mean 2.88 Å", "Voronoi_volume_A3": 16.6}, "guest_to_neighbours_A": {"Ni": [2.34, 2.34, 2.34, 2.34, 2.36, 2.36], "Al": [2.88, 2.88, 2.91, 2.91]}, "guest_Voronoi_volume_A3": 14.8, "largest_move_of_the_host_A": 0.14, "guest_Bader_charge_e": -0.6, "segregation_energy_eV": -1.13}}, {"form": "in place of Al, 1.7 Å from the plane (the roomiest site)", "such_places_per_nm2": 1.92, "r²SCAN+rVV10": {"site_without_the_guest": {"neighbours": "6 Ni at a mean 2.51 Å and 4 Al at a mean 2.88 Å", "Voronoi_volume_A3": 16.6}, "guest_to_neighbours_A": {"Ni": [2.34, 2.34, 2.34, 2.34, 2.36, 2.36], "Al": [2.88, 2.88, 2.91, 2.91]}, "guest_Voronoi_volume_A3": 14.8, "largest_move_of_the_host_A": 0.14, "guest_Bader_charge_e": -0.6, "segregation_energy_eV": -1.13}}, {"form": "in place of Al, 1.7 Å from the plane", "such_places_per_nm2": 1.92, "r²SCAN+rVV10": {"site_without_the_guest": {"neighbours": "6 Ni at a mean 2.51 Å and 4 Al at a mean 2.88 Å", "Voronoi_volume_A3": 16.6}, "guest_to_neighbours_A": {"Ni": [2.34, 2.34, 2.34, 2.34, 2.36, 2.36], "Al": [2.88, 2.88, 2.91, 2.91]}, "guest_Voronoi_volume_A3": 14.8, "largest_move_of_the_host_A": 0.14, "guest_Bader_charge_e": -0.6, "segregation_energy_eV": -1.13}}, {"form": "in place of Al, 1.7 Å from the plane", "such_places_per_nm2": 1.92, "r²SCAN+rVV10": {"site_without_the_guest": {"neighbours": "6 Ni at a mean 2.50 Å and 4 Al at a mean 2.88 Å", "Voronoi_volume_A3": 16.5}, "guest_to_neighbours_A": {"Ni": [2.34, 2.34, 2.34, 2.34, 2.36, 2.36], "Al": [2.88, 2.88, 2.91, 2.91]}, "guest_Voronoi_volume_A3": 14.7, "largest_move_of_the_host_A": 0.14, "guest_Bader_charge_e": -0.6, "segregation_energy_eV": -1.13}}, {"form": "in place of Al, 1.7 Å from the plane", "such_places_per_nm2": 0.96, "r²SCAN+rVV10": {"site_without_the_guest": {"neighbours": "6 Ni at a mean 2.50 Å and 4 Al at a mean 2.88 Å", "Voronoi_volume_A3": 16.5}, "guest_to_neighbours_A": {"Ni": [2.34, 2.34, 2.34, 2.34, 2.36, 2.36], "Al": [2.87, 2.87, 2.9, 2.91]}, "guest_Voronoi_volume_A3": 14.8, "largest_move_of_the_host_A": 0.14, "guest_Bader_charge_e": -0.6, "segregation_energy_eV": -1.13}}, {"form": "in place of Al, 1.7 Å from the plane", "such_places_per_nm2": 0.96, "r²SCAN+rVV10": {"site_without_the_guest": {"neighbours": "6 Ni at a mean 2.50 Å and 4 Al at a mean 2.88 Å", "Voronoi_volume_A3": 16.6}, "guest_to_neighbours_A": {"Ni": [2.34, 2.34, 2.34, 2.34, 2.36, 2.36], "Al": [2.87, 2.88, 2.9, 2.91]}, "guest_Voronoi_volume_A3": 14.8, "largest_move_of_the_host_A": 0.14, "guest_Bader_charge_e": -0.6, "segregation_energy_eV": -1.13}}, {"form": "in place of Al, 3.8 Å from the plane (the tightest site)", "such_places_per_nm2": 1.92, "r²SCAN+rVV10": {"site_without_the_guest": {"neighbours": "8 Ni at a mean 2.45 Å and 6 Al at a mean 2.88 Å", "Voronoi_volume_A3": 11.5}, "guest_to_neighbours_A": {"Ni": [2.24, 2.24, 2.32, 2.32, 2.36, 2.36, 2.36, 2.36], "Al": [2.9, 2.9, 2.93, 2.93, 3.02, 3.03]}, "guest_Voronoi_volume_A3": 10.2, "largest_move_of_the_host_A": 0.16, "guest_Bader_charge_e": -0.48, "segregation_energy_eV": -0.44}}], "lowest_form": {"segregation_energy_eV": {"r²SCAN+rVV10": -1.13, "rev-vdW-DF2": -0.98, "RPBE+D4": -0.94}, "agreement": "The methods agree on the sign. In r²SCAN+rVV10, rev-vdW-DF2 and RPBE+D4 the interface binds the guest. They span 0.19 eV, or 17% of the largest."}, "cohesion": {"method": "The cell is parted between its two materials by 13 Å of vacuum, with a dipole correction, and relaxed. The change in the work of separation is the guest's energy on the faces less that in its lowest form at the interface (Rice and Wang's measure), so a positive one strengthens it and a negative one embrittles it. This is ideal brittle parting, with no plasticity, and it matters only as far as the guest gathers there. r²SCAN+rVV10 relaxed 2 of the potential's forms on the faces. The two materials stay joined at the cell's second interface.", "lab_check": "This sort missed its lab check, of the sign of a guest's effect on adhesion. With the guest in the lowest form that counted on either face, r²SCAN (in some cases r²SCAN+rVV10) had the right sign in 12 of 13 cases where it lowers a measured adhesion, and in 6 of 11 where it raises one (3 of 11 before we found values on oxides' faces unsound, and stopped counting them). With the guest kept on the wire's face those were 9 of 13 and 9 of 11. Most of the measurements are loose, and a bare face can be far more reactive than a real one.", "with_the_guest_on_the_face_of_the_wire": {"form": "in place of Al, 0.2 Å beneath the outermost plane of the face of NiAl", "r²SCAN+rVV10": {"site_without_the_guest": {"neighbours": "6 Ni at a mean 2.51 Å and 4 Al at a mean 2.89 Å"}, "guest_to_neighbours_A": {"Ni": [2.34, 2.34, 2.34, 2.34, 2.35, 2.35], "Al": [2.87, 2.87, 2.91, 2.91]}, "largest_move_of_the_host_A": 0.14, "guest_Bader_charge_e": -0.6, "change_in_work_function_eV": -0.02, "segregation_energy_eV": -1.09}, "change_in_work_of_separation_eV_per_guest": {"r²SCAN+rVV10": 0.03, "rev-vdW-DF2": 0.02, "RPBE+D4": 0.0}, "at_this_coverage": {"r²SCAN+rVV10": {"J_m2": 0.0, "percent_of_the_clean_work": 1.2}}, "agreement": "In r²SCAN+rVV10, rev-vdW-DF2 and RPBE+D4 the value is within 0.05 eV of zero."}, "with_the_guest_on_the_face_of_the_other_material": "No form there counted, so there's no value, though that parting may be the easier one."}, "structure": {"about": "The lowest form at the interface, relaxed in r²SCAN+rVV10, in Å, from the guest outwards. The interface is normal to z.", "cell": [[8.573, 0.0, 0.0], [0.0, 12.123, 0.0], [-4.121, 0.0, 20.717]], "atoms": "P 0.00 0.00 0.00; Ni 1.34 1.92 -0.03; Ni -1.34 -1.92 -0.03; Ni 1.34 -1.92 -0.03; Ni -1.34 1.92 -0.03; Ni -1.37 0.00 -1.92; Ni 1.37 0.00 -1.92; Al 0.00 -2.06 -2.01; Al 0.00 2.06 -2.01; Al -2.90 0.00 0.12; Al 2.91 0.00 0.12; C 0.58 -0.04 3.67; C -0.85 -0.04 3.67; Al -2.84 -2.01 -1.94; Al -2.84 2.01 -1.94; Al 2.85 2.01 -1.94; Al 2.85 -2.01 -1.94; Al 0.00 0.00 -4.00; Al 0.00 -4.05 0.12; Al 0.00 4.05 0.12; C 1.30 1.18 3.67; C 1.30 -1.25 3.67; C -1.57 1.18 3.67; C -1.57 -1.25 3.67; C 0.58 2.39 3.67; C 0.58 -2.46 3.67; C -0.85 2.39 3.67; C -0.85 -2.46 3.67; Ni -1.44 -2.02 -3.98; Ni 1.44 -2.03 -3.98; Ni 1.44 2.03 -3.98; Ni -1.44 2.03 -3.98; C 2.72 1.18 3.68; Ni -1.43 -4.04 -1.98; Ni 1.43 -4.04 -1.98; Ni -1.43 4.04 -1.98; Ni 1.43 4.04 -1.98; Ni 4.29 0.00 -2.00; Ni 4.29 -2.02 -0.04; Ni 4.29 2.02 -0.04; C 2.72 -1.25 3.68; C -2.99 1.18 3.68; Al -2.84 0.00 -3.98; Al 2.84 0.00 -3.98; C -2.99 -1.25 3.68; Al -2.84 -4.01 0.13; Al -2.84 4.01 0.13; Al 2.84 -4.01 0.13; Al 2.84 4.01 0.13; C 3.44 -0.04 3.68; C -3.71 -0.04 3.68; C 1.30 3.60 3.68; C 1.30 -3.67 3.68; C -1.57 3.60 3.68; C -1.57 -3.67 3.68; C 3.44 2.39 3.68; C 3.44 -2.46 3.68; Al 0.00 -4.05 -4.00; Al 0.00 4.05 -4.00; C -3.71 2.39 3.68; C -3.71 -2.46 3.68; C 2.72 3.60 3.68; C 2.72 -3.67 3.68; C -2.99 3.60 3.68; C -2.99 -3.67 3.68; C 0.58 4.81 3.68; C -0.85 4.81 3.68; C 0.58 -4.89 3.68; C -0.85 -4.89 3.68; Ni 4.29 -2.01 -3.97; Ni 4.29 2.01 -3.97; Ni 1.43 0.00 -6.02; Ni -1.43 0.00 -6.02; Ni 4.29 -4.03 -1.96; Ni 4.29 4.03 -1.96; Ni 1.44 -6.06 -0.05; Ni -1.44 -6.06 -0.04; Al 0.00 -2.02 -6.01; Al 0.00 2.02 -6.01; Al -2.86 -4.04 -3.99; Al -2.86 4.04 -3.99; Al 2.86 4.04 -3.99; Al 2.86 -4.04 -3.99; Al 0.00 -6.06 -1.96; Al -2.86 -2.02 -6.00; Al -2.86 2.02 -6.00; Al 2.86 2.02 -6.00; Al 2.86 -2.02 -6.00; C 3.44 4.81 3.69; Al -2.86 6.06 -1.95; Al 2.86 -6.06 -1.95; C 3.44 -4.89 3.69; C -0.77 0.00 7.03; C -3.71 4.81 3.69; C -0.06 1.21 7.03; C -0.06 -1.21 7.03; C -3.71 -4.89 3.69; C 1.30 6.03 3.69; C -1.57 6.03 3.69; C 1.37 1.21 7.03; C 1.37 -1.21 7.03; C 2.09 0.00 7.03; C -2.20 0.00 7.03; Ni 4.29 0.00 -6.02; Ni -1.43 -4.04 -6.02; Ni -1.43 4.04 -6.02; Ni 1.43 4.04 -6.02; Ni 1.43 -4.04 -6.02; Ni 1.43 -6.06 -3.99; Ni -1.43 6.06 -3.99; Ni 4.29 -6.06 -0.03; C -0.77 2.42 7.03; C -0.77 -2.42 7.03; C 2.72 6.03 3.69; C -2.99 6.03 3.69; C -2.92 1.21 7.03; C -2.92 -1.21 7.03; C 2.09 2.42 7.03; C 2.09 -2.42 7.03; C -2.20 2.42 7.03; C -2.20 -2.42 7.03; C -0.05 3.64 7.03; C -0.05 -3.64 7.03; C 1.37 3.64 7.03; C 1.37 -3.64 7.03; Al 0.00 0.00 -8.04; C -4.34 1.21 7.03; C -4.34 -1.21 7.03; Ni -1.43 2.02 -8.01; Ni -1.43 -2.02 -8.01; Ni 1.43 2.02 -8.01; Ni 1.43 -2.02 -8.01; Ni 4.29 -6.06 -3.97; Ni 4.29 4.04 -6.02; Ni 4.29 -4.04 -6.02; C -2.92 3.64 7.03; C -2.92 -3.64 7.03; Al 2.86 0.00 -8.04; Al 0.00 6.06 -6.01; C -0.77 4.85 7.03; C -0.77 -4.85 7.03; C -5.06 0.00 7.03; C 2.09 4.85 7.03; C 2.09 -4.85 7.03; C -2.20 4.85 7.03; C -2.20 -4.85 7.03; C -5.06 2.42 7.03; C -5.06 -2.43 7.03; Al 0.00 4.04 -8.04; Al 0.00 -4.04 -8.04; Al -2.86 6.06 -6.00; Al 2.86 -6.06 -6.00; C -4.34 3.64 7.03; C -4.34 -3.64 7.03; C -0.06 6.06 7.03; Ni 4.29 2.02 -8.01; Ni 4.29 -2.02 -8.01; C 1.37 6.06 7.03; Al 2.86 4.04 -8.04; Al 2.86 -4.04 -8.04; C -2.92 6.06 7.03; Al 5.71 0.00 -8.04; C -5.06 4.85 7.03; C -5.06 -4.85 7.03; Ni -1.43 0.00 -9.95; Ni 1.43 0.00 -9.95; Ni 1.43 6.06 -8.01; Ni -1.43 6.06 -8.01; C -4.34 6.06 7.03; Al 0.00 2.02 -10.13; Al 0.00 -2.02 -10.13; Al 5.72 4.04 -8.04; Al 5.72 -4.04 -8.04; Al 2.86 2.02 -10.13; Al 2.86 -2.02 -10.13; Ni 4.28 0.00 -9.95; Ni -1.43 4.04 -9.95; Ni -1.43 -4.04 -9.95; Ni 1.43 4.04 -9.95; Ni 1.43 -4.04 -9.95; Ni 4.29 6.06 -8.02; Ni 4.29 4.04 -9.95; Ni 4.29 -4.04 -9.95; Al 5.72 2.02 -10.13; Al 5.72 -2.02 -10.13; Al 0.00 6.06 -10.13; Al 2.86 6.06 -10.13; Al 5.72 6.06 -10.13"}, "run_times": ["r²SCAN+rVV10 stresses of the perfect crystal, for its lattice, in the DFT code (2 atoms): 11 s on 16 vCPUs (AMD EPYC).", "relaxations with the learned potential PET-MAD, which propose the guest's sites, 3 runs (128 to 188 atoms): 66 to 575 s each on 16 vCPUs (AMD EPYC).", "r²SCAN+rVV10 relaxation, 17 runs (128 to 188 atoms): 152 to 3,993 s each on 8 vCPUs (AMD EPYC, Intel Xeon).", "r²SCAN+rVV10 single point, with a search for lower electronic states, in the DFT code, 10 runs (128 to 188 atoms): 189 to 1,151 s each on 16 vCPUs (AMD EPYC, AMD EPYC 9755, Intel Xeon).", "rev-vdW-DF2 stresses of the perfect crystal, for its lattice, in the DFT code (2 atoms): 11 s on 16 vCPUs (AMD EPYC).", "rev-vdW-DF2 single point, with a search for lower electronic states, in the DFT code, 2 runs (128 atoms): 89 to 135 s each on 16 vCPUs (AMD EPYC, Intel Xeon).", "RPBE+D4 stresses of the perfect crystal, for its lattice, in the DFT code (2 atoms): 8 s on 16 vCPUs (AMD EPYC).", "RPBE+D4 single point, with a search for lower electronic states, in the DFT code, 2 runs (128 atoms): 98 to 182 s each on 16 vCPUs (AMD EPYC, Intel Xeon).", "rev-vdW-DF2 single point, with a search for lower electronic states, in the DFT code, 2 runs (188 atoms): 28 to 31 s each on one H100.", "rev-vdW-DF2 single point, with a search for lower electronic states, in the DFT code, 2 runs (188 atoms): 20 to 24 s each on one H200.", "RPBE+D4 single point, with a search for lower electronic states, in the DFT code, 2 runs (188 atoms): 20 to 25 s each on one H100.", "RPBE+D4 single point, with a search for lower electronic states, in the DFT code, 2 runs (188 atoms): 18 to 23 s each on one H200.", "r²SCAN+rVV10 single point, with a search for lower electronic states, in the DFT code (188 atoms): 57 s on one H200.", "r²SCAN+rVV10 single point, with a search for lower electronic states, in the DFT code (188 atoms): 57 s on one H100."]}